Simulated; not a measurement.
{"formula": "Li5TaO5", "space_group": "C2/m", "property": "point defect", "of": {"defect": "Cl on O's site", "site": ["O", "4i", 0.1569, 0, 0.8177]}, "method": {"name": "HSE06 supercell at one k-point, with the atoms held where r²SCAN left them after a search in PBEsol, and corrected for its size", "program": "VASP 6.6.1, with our DFT code for the band gap and the permittivities, and pydefect 0.10.1 for the correction", "known_error": "Twenty donors' levels were 0.13 eV from measured ones on average, but the eight deeper than 0.1 eV were 0.3 off and the worst 1.2."}, "notes": ["Charges from +1 to −1 were calculated, in a supercell of 88 atoms whose images lie 9.7 Å apart. There, at one mean-value k-point, away from Γ, VASP relaxed twelve defect structures with PBEsol, and then, with r²SCAN, the best at each charge that the defect held. A relaxation stops, often at its first step in the second functional, once it is predicted to gain under 4 meV more in the first or 8 meV in the second, and that gain is counted. One that runs out of steps may have up to 50 meV left. The size correction (after Kumagai and Oba) uses a static permittivity of 12 to 33 by axis. Of three sites it is on the one that is lowest at a charge of +1, by 0.60 and 2.03 eV in PBEsol. Its other charges were started only there, and on another site its levels may differ.", "Only the nearest neighbours are listed, so longer bonds may be left out.", "In such a compound of Ta, HSE06's gap may be too wide as well as too narrow, and the levels' depths err with it.", "The remaining notes are on the crystal's structure and ground state.", "In a wide-gap oxide of Ti, V, Nb, Ta, Mo or W, the gap in r²SCAN is typically 0 to 15% below the measured edge of absorption, by our tests."], "caution": "Some of these results are doubtful; see the notes after them.", "values": {"host_band_gap_eV": 5.37, "stable_charges": [1, 0], "further_charges_may_be_stable": true, "transition_levels": [{"charges": "+1/0", "above_valence_band_eV": null, "below_conduction_band_eV": null}]}, "structure": {"cell": {"a": 9.709, "b": 3.993, "c": 5.794, "beta": 108.64}, "sites": [["Li", "2a", 0, 0, 0], ["Li", "4i", 0.2856, 0, 0.1535], ["Li", "4i", 0.3081, 0, 0.6393], ["Ta", "2c", 0, 0, 0.5], ["O", "2d", 0, 0.5, 0.5], ["O", "4i", 0.1459, 0, 0.3265], ["O", "4i", 0.1569, 0, 0.8177]], "relaxed_in": "r²SCAN", "starting_structure": "a calculated one from the Materials Project"}, "ground_state": {"method": "r²SCAN", "program": "our DFT code", "energy_above_hull_meV_per_atom": 4, "magnetic_order": "none"}, "notes_on_the_results": {"notes": ["VASP then ran HSE06 on two of the defect's structures and on the perfect cell, with the atoms held. Those are the states that were stable in r²SCAN or might become so, and the hybrid hasn't tested any other charge. The valence-band top is the perfect cell's highest level, moved by r²SCAN's step from its k-point to the true top, and the gap of 5.4 eV is HSE06's by our DFT code. These values leave out spin–orbit coupling, which narrows the ground state's gap by 0.05 eV.", "As the Fermi level rises through the gap, the defect's charge goes from +1 to 0. (+1/0) isn't settled: at a charge of 0, the study in r²SCAN, with self-interaction taken out, traps its electron, and the hybrid binds it less than that study does, and by under 0.6 eV if at all, on a structure from that study. It isn't known whether the defect can turn negative.", "Counting from the valence-band top, the study from r²SCAN's energies, in the same gap, has (+1/0) at 4.43 eV. That study's energy at a charge of 0 isn't plain r²SCAN's, whose self-interaction tends to spread a carrier. The trapped electron's energy is taken from its orbital, as calculated in the same structure without that carrier.", "At a charge of +1, it has 5 Li at 2.18 to 2.32 Å and 1 Ta at 2.51 Å, where O had 5 Li at 1.95 to 2.11 Å and 1 Ta at 1.98 Å.", "With self-interaction taken out, the study in r²SCAN traps an electron 0.93 eV from the conduction-band bottom, at a charge of 0. Methods can differ by half an eV or more on such a carrier, even on one structure.", "At a charge of −1 the extra electrons spread widely from each of the search's usual starting structures that settled in PBEsol, whose conduction band lies too low. So four distorted starting structures were relaxed again at a k-point where that band lies 0.21 eV higher. None gave a settled structure with those electrons localised in the gap. A DX centre isn't ruled out.", "These further numbers aren't settled. A state at a charge of 0 isn't counted, since a carrier is bound less than in r²SCAN with its self-interaction taken out. If it is counted, then by HSE06's own states, at +1 and 0, (+1/0) lies 0.43 eV below the conduction-band bottom.", "No starting structure put a second electron into the first one's distortion, so a state with two may lie lower than any here, which would deepen its level or add one.", "The remaining notes are on the crystal's structure and ground state.", "Learned potentials relaxed some other structures of this formula and put them higher, and DFT didn't calculate them, so one may still be lower."]}, "run_times": {"this_property": ["Our DFT code, r²SCAN single point (11 atoms, 100 k-points): 6 s on 4 vCPUs (AMD EPYC).", "Our DFT code, HSE06 single point with band energies (11 atoms, 50 k-points, bands at 5 k-points): 25 s on 16 vCPUs (AMD EPYC).", "Our DFT code, r²SCAN single point with band energies (11 atoms, 240 k-points, bands at 4 k-points): 8 s on 4 vCPUs (AMD EPYC).", "Our DFT code, r²SCAN DFPT Γ-point phonons, permittivity and Born charges with their ground state (11 atoms, 100 k-points, further k-points of its own for the field's response): 19 s on 16 vCPUs (AMD EPYC).", "pydefect, finite-size charge corrections, 15 runs: 2 to 4 s each on 4 vCPUs, summing to 39 s.", "Its runs, timed or not, include those on the perfect crystal, and the semilocal search for the defect's structures."]}}